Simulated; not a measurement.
{"formula": "CuPdPtSe4", "space_group": "Imma", "property": "Bader charges", "method": {"name": "r²SCAN, with Bader's analysis of the density", "program": "our DFT code", "known_error": "In our tests on over 100 crystals, our DFT code's and VASP's mean charges of an element differed by 0.01 e in the median, and by about 0.3 e at most, in perchlorates, where our DFT code's match a calculation with all the electrons."}, "notes": ["A Bader charge is not an oxidation state: in a salt it's usually smaller, and in an alloy it also counts how the atoms share the space.", "Our own script averages the atoms' charges, and gives any maximum of the density on a bond between two like atoms of a non-metal or metalloid to those atoms.", "Electrons between the atoms, as in an electride, count as an atom's unless the density has a maximum there.", "The values leave out spin–orbit coupling."], "values": {"mean_charges_e": {"Cu": 0.44, "Pd": 0.32, "Pt": 0.21, "Se": -0.24}, "mean_basin_volumes_Å3": {"Cu": 15.9, "Pd": 15.8, "Pt": 17.7, "Se": 23.5}}, "structure": {"cell": {"a": 7.318, "b": 7.449, "c": 10.533}, "sites": [["Cu", "4e", 0, 0.25, 0.6346], ["Pd", "4c", 0.25, 0.25, 0.25], ["Pt", "4a", 0, 0, 0], ["Se", "8h", 0, 0.0153, 0.2388], ["Se", "8i", 0.2335, 0.25, 0.0064]], "relaxed_in": "r²SCAN", "starting_structure": "a calculated one from the Alexandria database"}, "ground_state": {"method": "r²SCAN", "program": "our DFT code", "energy_above_hull_meV_per_atom": 26, "magnetic_order": "none"}, "run_times": {"this_property": ["Our DFT code, r²SCAN single point with Bader charges (14 atoms, 300 k-points): 11 s on 16 vCPUs (AMD EPYC)."]}}